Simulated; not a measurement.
{"formula": "Pd2GeAs", "space_group": "Pmc2_1", "property": "orbital make-up of the electronic states", "method": {"name": "r²SCAN, with Löwdin's projections of the states", "program": "our DFT code", "known_error": "In our tests on 61 crystals, our DFT code and VASP agreed within 0.05 eV on a centre and 1 point on a share nine times in ten, but another choice of orbitals often changes a share by 10 to 60% of itself, and typically moves a centre by 0.1 eV, or by 0.3 for an early metal's d and 0.7 for a metal's p."}, "notes": ["Our DFT code projects the states on free atoms' orbitals, made orthogonal by Löwdin's method, and our own script averages over energy, so counts and shares are approximate.", "A shell's centre is the mean energy of the middle 80% of its filled states, over all its element's atoms, and its marks are the means around their 10% and 90% points. Its count includes its share of the bonds, so a formally empty shell has one too.", "Energies are from the Fermi level, and states are counted down to −12 eV, or −17 for Ge 4s, Ge 4p, As 4s and As 4p. A shell may have gaps between its marks, so its centre is a mean and needn't be a level. Weight in a distant band can pull a mark far out, and the centre too.", "Densities of states are of both spins, and are converged to about 5%, except beside narrow peaks and in dips. Those at the Fermi level are averaged over about 0.1 eV, so beside a steep edge they take in its tail.", "The rest of the states lies in shells that aren't named, such as most elements' outer s, or in no orbital, as between the atoms. Most metals' empty p shells aren't projected on, so their neighbours' counts and shares take in part of that weight."], "structure": {"cell": {"a": 3.702, "b": 6.296, "c": 5.724}, "sites": [["Pd", "2a", 0, 0.0558, 0], ["Pd", "2b", 0.5, 0.4472, 0.0119], ["Ge", "2a", 0, 0.3327, 0.3166], ["As", "2b", 0.5, 0.1696, 0.699]], "relaxed_in": "r²SCAN", "starting_structure": "a calculated one from the Open Quantum Materials Database"}, "values": {"filled_shells": {"Pd 4d": {"electrons_per_atom": 9.2, "centre_eV": -3.9, "lower_mark_eV": -5.7, "upper_mark_eV": -2.1}, "Ge 4s": {"electrons_per_atom": 1.6, "centre_eV": -8.84, "lower_mark_eV": -10.5, "upper_mark_eV": -2.1}, "Ge 4p": {"electrons_per_atom": 2.6, "centre_eV": -3.98, "lower_mark_eV": -7.2, "upper_mark_eV": -0.9}, "As 4s": {"electrons_per_atom": 1.7, "centre_eV": -11.48, "lower_mark_eV": -13.0, "upper_mark_eV": -3.6}, "As 4p": {"electrons_per_atom": 3.4, "centre_eV": -4.28, "lower_mark_eV": -6.8, "upper_mark_eV": -1.0}}, "states_at_the_fermi_level_per_eV_per_atom": 0.43, "mean_states_per_eV_per_atom_in_ranges_from_the_fermi_level": {"−1.5 to 0 eV": 0.36, "−0.3 to 0 eV": 0.41, "0 to 0.3 eV": 0.43, "0 to 1.5 eV": 0.43}, "shares_at_the_fermi_level_percent": {"Pd 4d": 35, "As 4p": 25, "Ge 4p": 21, "Ge 4s": 7, "As 4s": 6, "the rest": 5}, "states_at_the_fermi_level_per_eV_per_atom_of_its_element": {"Pd 4d": 0.3, "Ge 4s": 0.12, "Ge 4p": 0.36, "As 4s": 0.1, "As 4p": 0.43}}, "ground_state": {"method": "r²SCAN", "program": "our DFT code", "energy_above_hull_meV_per_atom": 82, "magnetic_order": "none"}, "notes_on_the_results": {"notes": ["Within 1.5 eV of the Fermi level the density of states, per eV and atom and averaged over about 0.1 eV, is highest (0.51) at +1.10 eV. Within 1.5 eV of the Fermi level it is lowest (0.25) at −1.45 eV."]}, "run_times": {"this_property": ["Our DFT code, r²SCAN single point with density of states (8 atoms, 360 k-points, 2,376-point k-mesh for the density of states): 48 s on 16 vCPUs (AMD EPYC)."]}}